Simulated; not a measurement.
{"formula": "SrSnSe2", "space_group": "Pmc2_1", "property": "Bader charges", "method": {"name": "r²SCAN+rVV10, with Bader's analysis of the density", "program": "our DFT code", "known_error": "In our tests on over 100 crystals, our DFT code's and VASP's mean charges of an element differed by 0.01 e in the median, and by about 0.3 e at most, in perchlorates, where our DFT code's match a calculation with all the electrons."}, "notes": ["Sites are numbered by element in the order of the structure's list, and are given only where an element's atoms differ by 0.05 e or more.", "A Bader charge is not an oxidation state: in a salt it's usually smaller, and in an alloy it also counts how the atoms share the space.", "Our own script averages the atoms' charges, and gives any maximum of the density on a bond between two like atoms of a non-metal or metalloid to those atoms.", "The values leave out spin–orbit coupling."], "caution": "The crystal's structure or ground state is in some doubt; see the notes after the results.", "values": {"mean_charges_e": {"Sr": 1.51, "Sn": 0.77, "Se": -1.14}, "charges_of_unlike_sites_e": {"Se1": -1.07, "Se2": -1.21}, "mean_basin_volumes_Å3": {"Sr": 19.0, "Sn": 25.1, "Se": 33.6}}, "structure": {"cell": {"a": 4.403, "b": 4.271, "c": 11.829}, "sites": [["Sr", "2a", 0, 0.2095, 0], ["Sn", "2b", 0.5, 0.3501, 0.2345], ["Se", "2a", 0, 0.241, 0.7266], ["Se", "2b", 0.5, 0.2902, 0.4545]], "relaxed_in": "r²SCAN+rVV10", "starting_structure": "a calculated one from the Open Quantum Materials Database"}, "ground_state": {"method": "r²SCAN+rVV10", "program": "our DFT code", "energy_above_hull_meV_per_atom": 17, "magnetic_order": "none"}, "notes_on_the_results": {"notes": ["The remaining notes are on the crystal's structure and ground state.", "At its size, the gap in r²SCAN+rVV10 is typically 20 to 40% too narrow, by our tests, and can be under half the real one."]}, "run_times": {"this_property": ["Our DFT code, r²SCAN+rVV10 single point with Bader charges (8 atoms, 196 k-points): 48 s on 4 vCPUs (Intel Xeon)."]}}